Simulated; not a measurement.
{"material": "ZrO2 with uncompensated vacancies on 1.56% of the O sites, stress-free", "wanted": "its permittivity, stiffness and piezoelectric constants", "series": ["ZrO2 with n uncompensated anion vacancies, in a cell of 32 formula units, stress-free: the number n changes", "Fluorite oxides with 1 uncompensated anion vacancy, in a cell of 32 formula units, stress-free: the host changes"], "method": "Plane-wave PAW DFT in our DFT code, at 0 K, in a neutral periodic cell of 32 formula units, Zr32O63, with a smooth cutoff centred at 570 eV (510 in HSE06). Structures were searched with the learned potential PET-MAD, and relaxed on the forces of r²SCAN+rVV10. Vacancies and guest anions are on the lowest sites that a search of each stress-free phase found. The search for the tetragonal phase leans against forms in which Hf and Zr lose their eighth bond, so such a form can lie lower. The cell's edges are relaxed and its angles held, but for the monoclinic one. Values in r²SCAN, PBEsol, LDA and HSE06 are each relaxed again in that functional, on its own lattice. Gaps are between the last filled and the first empty level on four k-points that include Γ, after a search for lower electronic states. Optical permittivities and Born charges are by perturbation theory, on k-points that our DFT code refines. The ions' harmonic response, the stiffness and the Berry phases are by finite differences on the k-point (¼, ¼, ¼), and in HSE06 on those four points.", "definitions": "Permittivities are relative and at fixed strain, stiffnesses are at fixed field, and piezoelectric constants are the proper ones. All are those of one domain, with no part from moving walls, hopping defects or a change of phase. Axes 1, 2 and 3 are x, y and z, which lie along or near each cell's a, b and c. In the polar phase a is the long axis, and c points along the polarisation as counted from the fluorite structure. The tetragonal phase has a cell like the fluorite's, and its fourfold axis is that of its largest shift, which is usually a. d33f is along c, with the plane across it clamped. A mean is a third of the trace. The effective polar frequency is that at which one vibration with all the Born charges' strength would give the ions' part of the permittivity. The shifts are means along axis 3, for a field or a strain along it, and linearity is tested only there. Coordinations are Hoppe's effective ones.", "known_errors": ["Mean errors of r²SCAN+rVV10 against measurements at room temperature, with marks that were set beforehand: monoclinic and polar fluorites' static permittivity, 17% on 4 values (mark 25%); bulk yttria-stabilised zirconia's static permittivity, 21% on 4 values (mark 20%) and 44% on 1 change with doping, which misses; doped tetragonal and cubic films' static permittivity, 41% on 6 values (mark 25%), which misses; yttria-stabilised zirconia's optical permittivity, 9% on 1 value (mark 10%).", "For HfO2 and its alloys alone, the sizes were off by these amounts: static permittivity −31 to +145% (8 values).", "For ZrO2 and its alloys alone, the sizes were off by these amounts: static permittivity −11 to +27% (6 values); optical permittivity +9% (1 value).", "Laboratories differ by up to about half on these permittivities. Stiffnesses, piezoelectric constants, strained films and uncompensated vacancies weren't checked against measurements.", "Against denser k-meshes, in one or two doped cells, the semilocal permittivities, stiffnesses and e33 moved by 0.2% at most, and the shears' e by under 2%, but the one k-point splits tetragonal HfO2's two equal principal values by up to 6%.", "In 16 polar cells VASP, along our DFT code's patterns of shifts, differed on average by 2.9% in the ions' part of ε33, 3.7% in e33 and 0.6% in C33.", "In 3 doped hafnias, the standard deviation between two or three quasi-random arrangements was 0 to 2% in the monoclinic phase's mean static permittivity, 1 to 5% in the polar one's, 18 to 39% in the tetragonal one's and 7 to 43% in e33.", "In 5 doped zirconias, the standard deviation between two or three quasi-random arrangements was 0 to 1% in the monoclinic phase's mean static permittivity, 1 to 10% in the polar one's, 2 to 7% in the tetragonal one's and 3 to 32% in e33."], "phases": {"polar orthorhombic (Pca2₁)": {"mean_static_permittivity": {"r²SCAN+rVV10": 25.0, "r²SCAN": 25.8, "PBEsol": 26.3, "LDA": 24.5, "HSE06": 24.7}, "static_permittivity_11_22_33": {"r²SCAN+rVV10": [21.6, 26.8, 26.8], "r²SCAN": [22.1, 27.8, 27.6], "PBEsol": [22.8, 28.7, 27.4], "LDA": [21.5, 26.7, 25.5], "HSE06": [21.1, 26.6, 26.5]}, "mean_optical_permittivity": {"r²SCAN+rVV10": 5.28, "r²SCAN": 5.25, "PBEsol": 5.79, "LDA": 5.78, "HSE06": 4.87}, "e33_C_per_m2": {"r²SCAN+rVV10": -1.85, "r²SCAN": -1.65, "PBEsol": -1.74, "LDA": -1.99, "HSE06": -1.56}, "e31_C_per_m2": {"r²SCAN+rVV10": -1.58, "r²SCAN": -1.82, "PBEsol": -1.46, "LDA": -1.14, "HSE06": -1.89}, "e32_C_per_m2": {"r²SCAN+rVV10": -1.89, "r²SCAN": -1.87, "PBEsol": -1.77, "LDA": -1.7, "HSE06": -1.77}, "e15_C_per_m2": {"r²SCAN+rVV10": -0.24, "r²SCAN": -0.28, "PBEsol": -0.24, "LDA": -0.17, "HSE06": -0.3}, "e24_C_per_m2": {"r²SCAN+rVV10": 0.72, "r²SCAN": 0.73, "PBEsol": 0.77, "LDA": 0.76, "HSE06": 0.64}, "d33_pm_per_V": {"r²SCAN+rVV10": -3.6, "r²SCAN": -2.7, "PBEsol": -3.4, "LDA": -4.6, "HSE06": -2.3}, "d31_pm_per_V": {"r²SCAN+rVV10": -2.0, "r²SCAN": -3.2, "PBEsol": -1.7, "LDA": -0.2, "HSE06": -3.7}, "d32_pm_per_V": {"r²SCAN+rVV10": -3.1, "r²SCAN": -2.9, "PBEsol": -3.0, "LDA": -2.8, "HSE06": -2.4}, "d15_pm_per_V": {"r²SCAN+rVV10": -2.6, "r²SCAN": -3.3, "PBEsol": -2.8, "LDA": -1.8, "HSE06": -3.5}, "d24_pm_per_V": {"r²SCAN+rVV10": 8.2, "r²SCAN": 8.5, "PBEsol": 9.5, "LDA": 8.8, "HSE06": 7.2}, "d33f_pm_per_V": {"r²SCAN+rVV10": -5.21, "r²SCAN": -4.55, "PBEsol": -5.05, "LDA": -5.67, "HSE06": -4.09}, "C11_C22_C33_GPa": {"r²SCAN+rVV10": [375, 380, 356], "r²SCAN": [355, 380, 363], "PBEsol": [365, 367, 345], "LDA": [399, 384, 351], "HSE06": [354, 396, 382]}, "C23_C13_C12_GPa": {"r²SCAN+rVV10": [121, 110, 148], "r²SCAN": [122, 103, 138], "PBEsol": [121, 112, 147], "LDA": [128, 127, 167], "HSE06": [127, 101, 137]}, "C44_C55_C66_GPa": {"r²SCAN+rVV10": [87, 90, 127], "r²SCAN": [86, 84, 122], "PBEsol": [81, 85, 121], "LDA": [86, 94, 131], "HSE06": [89, 83, 123]}, "Hill_bulk_and_shear_moduli_GPa": {"r²SCAN+rVV10": [207, 108], "r²SCAN": [202, 106], "PBEsol": [204, 102], "LDA": [219, 108], "HSE06": [206, 108]}, "gap_eV": {"r²SCAN+rVV10": 1.69, "r²SCAN": 1.67, "PBEsol": 1.35, "LDA": 1.33, "HSE06": 2.3}, "lattice_constants_A": {"r²SCAN+rVV10": [5.27, 5.061, 5.074], "r²SCAN": [5.284, 5.073, 5.089], "PBEsol": [5.255, 5.051, 5.062], "LDA": [5.213, 5.016, 5.02], "HSE06": [5.266, 5.058, 5.076]}, "what_explains_them_in_r²SCAN+rVV10": {"volume_per_cation_site_A3": 33.84, "density_g_per_cm3": 6.023, "by_element": {"Zr": {"coordination": 6.6, "bond_A": 2.145, "bader_charge_e": 2.65, "mean_born_charge_e": 5.34, "shift_against_O_pm_per_MV_per_cm": 0.88, "shift_against_O_pm_per_percent_of_strain": -1.32}, "O": {"coordination": 3.4, "bond_A": 2.144, "bader_charge_e": -1.35, "mean_born_charge_e": -2.71}}, "largest_shear_stress_that_the_held_shape_leaves_GPa": 0.2, "anions'_mean_polar_shift_A": 0.298, "vacancies'_and_guest_anions'_sites": [{"what": "anion vacancy", "bonded_sites": ["Zr", "Zr", "Zr", "Zr"]}], "effective_polar_frequency_per_cm": 309, "ions'_part_of_the_permittivity_33": {"linear": 21.6, "between fields of ±1 MV/cm": 21.6}, "with_the_ions_clamped": {"e33_C_per_m2": 0.67, "C33_GPa": 413}, "ions'_part_of_e33_C_per_m2": {"linear": -2.52, "between strains of ±0.5%": -2.52}}}, "tetragonal (P4₂/nmc)": {"mean_static_permittivity": {"r²SCAN+rVV10": 48.5, "r²SCAN": 55.8, "PBEsol": 52.2, "LDA": 41.1, "HSE06": 51.6}, "static_permittivity's_principal_values": {"r²SCAN+rVV10": [18.4, 62.3, 64.8], "r²SCAN": [18.2, 73.3, 75.8], "PBEsol": [19.8, 67.3, 69.4], "LDA": [20.3, 50.7, 52.2], "HSE06": [18.4, 66.5, 69.9]}, "mean_optical_permittivity": {"r²SCAN+rVV10": 5.31, "r²SCAN": 5.27, "PBEsol": 5.83, "LDA": 5.87, "HSE06": 4.91}, "Hill_bulk_and_shear_moduli_GPa": {"r²SCAN+rVV10": [195, 77]}, "gap_eV": {"r²SCAN+rVV10": 1.59, "r²SCAN": 1.61, "PBEsol": 1.17, "LDA": 1.03, "HSE06": 2.27}, "lattice_constants_A": {"r²SCAN+rVV10": [5.196, 5.08, 5.08], "r²SCAN": [5.22, 5.09, 5.09], "PBEsol": [5.173, 5.067, 5.067], "LDA": [5.108, 5.029, 5.029], "HSE06": [5.195, 5.072, 5.072]}, "share_of_Hf_and_Zr_with_eight_bonds_of_those_that_vacancies_allow": {"r²SCAN+rVV10": 1.0, "r²SCAN": 1.0, "PBEsol": 1.0, "LDA": 1.0, "HSE06": 1.0}, "what_explains_them_in_r²SCAN+rVV10": {"volume_per_cation_site_A3": 33.52, "density_g_per_cm3": 6.08, "by_element": {"Zr": {"coordination": 6.6, "bond_A": 2.156, "bader_charge_e": 2.66, "mean_born_charge_e": 5.41, "shift_against_O_pm_per_MV_per_cm": 2.29}, "O": {"coordination": 3.3, "bond_A": 2.155, "bader_charge_e": -1.35, "mean_born_charge_e": -2.75}}, "anions'_mean_tetragonal_shift_along_a_b_c_A": [0.26, 0.0, 0.0], "vacancies'_and_guest_anions'_sites": [{"what": "anion vacancy", "bonded_sites": ["Zr", "Zr", "Zr", "Zr"]}], "effective_polar_frequency_per_cm": 211, "ions'_part_of_the_permittivity_33": {"linear": 58.0, "between fields of ±1 MV/cm": 57.9}}}, "monoclinic (P2₁/c)": {"mean_static_permittivity": {"r²SCAN+rVV10": 19.9, "r²SCAN": 20.1, "PBEsol": 20.7, "LDA": 19.6, "HSE06": 19.2}, "static_permittivity's_principal_values": {"r²SCAN+rVV10": [16.0, 20.9, 22.7], "r²SCAN": [16.4, 21.0, 22.8], "PBEsol": [16.8, 21.6, 23.7], "LDA": [15.8, 20.5, 22.5], "HSE06": [16.1, 19.8, 21.6]}, "mean_optical_permittivity": {"r²SCAN+rVV10": 5.09, "r²SCAN": 5.04, "PBEsol": 5.53, "LDA": 5.54, "HSE06": 4.67}, "Hill_bulk_and_shear_moduli_GPa": {"r²SCAN+rVV10": [159, 92]}, "gap_eV": {"r²SCAN+rVV10": 1.56, "r²SCAN": 1.55, "PBEsol": 1.17, "LDA": 1.11, "HSE06": 2.23}, "lattice_constants_A": {"r²SCAN+rVV10": [5.275, 5.124, 5.237], "r²SCAN": [5.322, 5.153, 5.227], "PBEsol": [5.284, 5.126, 5.215], "LDA": [5.226, 5.082, 5.187], "HSE06": [5.319, 5.15, 5.197]}, "what_explains_them_in_r²SCAN+rVV10": {"angles_deg": [90.0, 90.0, 99.1], "volume_per_cation_site_A3": 34.95, "density_g_per_cm3": 5.831, "by_element": {"Zr": {"coordination": 6.6, "bond_A": 2.141, "bader_charge_e": 2.64, "mean_born_charge_e": 5.26, "shift_against_O_pm_per_MV_per_cm": 0.56}, "O": {"coordination": 3.4, "bond_A": 2.141, "bader_charge_e": -1.34, "mean_born_charge_e": -2.67}}, "vacancies'_and_guest_anions'_sites": [{"what": "anion vacancy", "bonded_sites": ["Zr", "Zr", "Zr", "Zr"]}], "effective_polar_frequency_per_cm": 352, "ions'_part_of_the_permittivity_33": {"linear": 15.6, "between fields of ±1 MV/cm": 15.6}}}}, "changes": {"from": "ZrO2, stress-free", "the polar phase's mean static permittivity": {"r²SCAN+rVV10": 0.0, "r²SCAN": 0.0, "PBEsol": -0.1, "LDA": 0.0, "HSE06": -0.1, "methods_agree_on_the_sign": "too close to tell"}, "the polar phase's e33, in C/m²": {"r²SCAN+rVV10": -0.19, "r²SCAN": -0.17, "PBEsol": -0.18, "LDA": -0.21, "HSE06": -0.15, "methods_agree_on_the_sign": "yes"}, "the polar phase's d33 with its plane clamped, in pm/V": {"r²SCAN+rVV10": -0.78, "r²SCAN": -0.65, "PBEsol": -0.76, "LDA": -0.91, "HSE06": -0.53, "methods_agree_on_the_sign": "yes"}, "the tetragonal phase's mean static permittivity": {"r²SCAN+rVV10": -0.2, "r²SCAN": -1.0, "PBEsol": 0.7, "LDA": 0.9, "HSE06": -0.7, "methods_agree_on_the_sign": "no"}, "the monoclinic phase's mean static permittivity": {"r²SCAN+rVV10": 0.1, "r²SCAN": 0.0, "PBEsol": 0.1, "LDA": 0.1, "HSE06": 0.0, "methods_agree_on_the_sign": "too close to tell"}}, "r²SCAN+rVV10_structure_of_the_polar_phase": {"cell_A": [[10.54, 0.0, 0.0], [0.0, 10.123, 0.0], [0.0, 0.0, 10.148]], "fractional_positions": {"Zr": "0.9837 0.9925 0.9986; 0.9836 0.9910 0.5017; 0.0176 0.7561 0.7482; 0.0160 0.7586 0.2493; 0.9842 0.4913 0.0011; 0.9845 0.4904 0.4990; 0.0151 0.2579 0.7505; 0.0153 0.2580 0.2495; 0.7636 0.9912 0.7532; 0.7653 0.9923 0.2499; 0.7361 0.7601 0.9993; 0.7340 0.7586 0.5010; 0.7654 0.4919 0.7499; 0.7655 0.4917 0.2501; 0.7341 0.2595 0.0004; 0.7346 0.2578 0.5005; 0.4843 0.9917 0.0001; 0.4851 0.9913 0.5002; 0.5158 0.7588 0.7499; 0.5159 0.7588 0.2493; 0.4846 0.4922 0.0003; 0.4848 0.4912 0.4997; 0.5159 0.2591 0.7504; 0.5149 0.2587 0.2500; 0.2654 0.9916 0.7493; 0.2653 0.9912 0.2501; 0.2340 0.7583 0.0002; 0.2351 0.7586 0.4992; 0.2661 0.4907 0.7496; 0.2655 0.4916 0.2499; 0.2343 0.2590 0.0004; 0.2346 0.2582 0.4997", "O": "0.8823 0.8554 0.6313; 0.8665 0.8548 0.3741; 0.8838 0.8534 0.1163; 0.9324 0.5930 0.8222; 0.8165 0.5894 0.5679; 0.9345 0.5892 0.3174; 0.8154 0.5891 0.0684; 0.8668 0.3558 0.8743; 0.8840 0.3558 0.6248; 0.8663 0.3552 0.3745; 0.8834 0.3562 0.1248; 0.9333 0.0862 0.8171; 0.8165 0.0889 0.5657; 0.9351 0.0881 0.3174; 0.8160 0.0914 0.0700; 0.6179 0.8950 0.8745; 0.6327 0.8942 0.6238; 0.6165 0.8941 0.3741; 0.6341 0.8950 0.1243; 0.6877 0.6643 0.8150; 0.5660 0.6603 0.5682; 0.6839 0.6604 0.3186; 0.5656 0.6623 0.0658; 0.6168 0.3967 0.8745; 0.6339 0.3945 0.6245; 0.6162 0.3936 0.3744; 0.6332 0.3948 0.1247; 0.6840 0.1631 0.8189; 0.5659 0.1607 0.5687; 0.6839 0.1599 0.3182; 0.5655 0.1610 0.0681; 0.3653 0.8565 0.8743; 0.3838 0.8554 0.6242; 0.3666 0.8557 0.3741; 0.3838 0.8560 0.1241; 0.4355 0.5894 0.8175; 0.3158 0.5891 0.5675; 0.4345 0.5896 0.3176; 0.3162 0.5899 0.0682; 0.3665 0.3557 0.8743; 0.3840 0.3555 0.6240; 0.3661 0.3559 0.3743; 0.3834 0.3560 0.1245; 0.4343 0.0895 0.8179; 0.3161 0.0893 0.5687; 0.4341 0.0897 0.3186; 0.3158 0.0898 0.0683; 0.1111 0.8908 0.8744; 0.1343 0.8940 0.6239; 0.1161 0.8943 0.3745; 0.1338 0.8946 0.1243; 0.1859 0.6593 0.8181; 0.0658 0.6602 0.5662; 0.1840 0.6611 0.3174; 0.0669 0.6597 0.0693; 0.1160 0.3943 0.8741; 0.1337 0.3933 0.6245; 0.1164 0.3939 0.3742; 0.1338 0.3950 0.1247; 0.1831 0.1591 0.8190; 0.0662 0.1597 0.5686; 0.1843 0.1607 0.3177; 0.0650 0.1635 0.0668"}}, "run_times": ["one phase's search with PET-MAD, and its r²SCAN+rVV10 relaxations in our DFT code, 3 runs (96 atoms): 53 to 91 s each on 4 vCPUs (AMD EPYC).", "r²SCAN+rVV10 single points in our DFT code with a vacancy on each distinct site, and relaxations with steps from PET-MAD, 3 runs (95 atoms): 290 to 429 s each on 4 vCPUs (AMD EPYC).", "r²SCAN+rVV10 relaxations and responses to fields and strains, for 3 phases, in our DFT code (95 atoms): 204 s on one H200.", "the phases relaxed again in r²SCAN, in our DFT code, with steps from PET-MAD (95 atoms): 384 s on 4 vCPUs (AMD EPYC).", "r²SCAN relaxations and responses to fields and strains, for 3 phases, in our DFT code (95 atoms): 98 s on one H200.", "the phases relaxed again in PBEsol, in our DFT code, with steps from PET-MAD (95 atoms): 286 s on 4 vCPUs (AMD EPYC).", "PBEsol relaxations and responses to fields and strains, for 3 phases, in our DFT code (95 atoms): 90 s on one H200.", "the phases relaxed again in LDA, in our DFT code, with steps from PET-MAD (95 atoms): 351 s on 4 vCPUs (AMD EPYC).", "LDA relaxations and responses to fields and strains, for 3 phases, in our DFT code (95 atoms): 94 s on one H200.", "HSE06 relaxations and responses to fields and strains, for 3 phases, in our DFT code (95 atoms): 348 s on one H200."]}